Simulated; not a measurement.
{"formula": "C16H20Fe4MoN4O20", "space_group": "I-42m", "property": "magnetic ordering temperature, exchange couplings and magnons", "method": {"name": "r²SCAN+rVV10 fit to collinear orders' energies, with a classical Monte Carlo", "program": "The DFT code and UppASD 6.0.2", "known_error": "On insulators in our tests, it came within a quarter of the measured ordering temperature for 8 of 17, and was mostly too high."}, "notes": ["The couplings are from the energies of collinear orders, with the relaxed crystal held. 17 runs were made, in cells of up to 130 atoms. The k-meshes have 18 to 27 points. The order's distortion, which is averaged out of the structure, is left out of these runs too. It lowers the calculated order, so the model can understate that order's stability and its ordering temperature.", "The Curie–Weiss temperature is much rougher than an ordering temperature, and can have the wrong sign where couplings compete.", "With the same couplings, quantum spins S would have mean-field and Curie–Weiss temperatures (S + 1)/S times as large as these classical ones.", "For Cr, Mn, Fe and Ni, r²SCAN's couplings are about 1.2 to 2.2 times too strong (judging by Alaei et al., arXiv:2504.15764). Classical spins order too low, which partly hides that in the temperature.", "The remaining notes are on the crystal's structure and ground state.", "Without a U, the gap in r²SCAN+rVV10 of a compound with moments on an open d shell can be several times too narrow.", "r²SCAN+rVV10 can choose the wrong magnetic order, or give one to a crystal that really has none."], "caution": "Some of these results are doubtful; see the notes after them.", "values": {"neel_temperature_K": null}, "structure": {"cell": {"a": 9.733, "c": 13.739}, "sites": [["N", "8i", 0.2513, 0.2513, 0.3395], ["H", "8i", 0.1761, 0.1761, 0.8267], ["H", "16j", 0.0765, 0.3584, 0.8903], ["H", "16j", 0.1211, 0.2783, 0.4631], ["Fe", "8i", 0.1945, 0.1945, 0.1866], ["Mo", "2a", 0, 0, 0], ["C", "16j", 0.0001, 0.2808, 0.6671], ["C", "16j", 0.1314, 0.3117, 0.3876], ["O", "8i", 0.1057, 0.1057, 0.074], ["O", "16j", 0.0075, 0.221, 0.2518], ["O", "16j", 0.1113, 0.3195, 0.6288]], "relaxed_in": "r²SCAN+rVV10", "starting_structure": "a measured one from the Crystallography Open Database"}, "ground_state": {"method": "r²SCAN+rVV10", "program": "dft", "energy_above_hull_meV_per_atom": 147, "magnetic_order": "antiferromagnetic"}, "notes_on_the_results": {"notes": ["Those differ slightly, which adds to the error of any difference between the runs, and can by itself fail a check.", "These values belong to the calculated collinear order, which may well not be the real one, and another order would have others. With no atom moved, an order that alternates from cell to cell lies 20 meV per Fe lower than the order that the search found.", "The fit is too poor for any of the figures below to be given as a value. Such a misfit comes from couplings of more than two spins, from orbitals that are filled differently in different orders, or from longer couplings than could be fitted.", "They are fitted to E = −Σ J e·e over pairs of unit vectors, so a positive J favours parallel spins. There are 7 couplings, out to 8.4 Å, which take in those of longer bonds. Of the couplings, 4 are too small to tell from none, and taken as none. The fit misses the energies by 7.3 meV per spin, where those energies span 34 meV per spin. The spins are Fe 4.5 μB, by the orders' net moments.", "The chief couplings in meV, each with the first atom's number of such neighbours and how their spins lie: Fe–Fe −3.8 (4 at 5.28 Å, half opposed), −13.2 (1 at 5.36 Å, opposed), +6.5 (2 at 6.37 Å, half opposed).", "All of one atom's couplings add up to: Fe +13.2 meV. In such a sum each counts as positive where it favours this order. In the model, parallel spins lie 14 meV per spin above this order, with the structure held.", "Cooled in UppASD, the model ends in a spiral or canted state, 2.1 meV per spin below this order. That gain is 24.4% of the cooled state's energy. In that state the Fe–Fe pairs at 5.28 Å that are parallel in this order have a mean cosine of −0.59, and the Fe–Fe pairs at 6.37 Å that are opposed in this order have a mean cosine of +1.00. The gain is under twice what the fit misses its own energies by, so it doesn't show which state is really lower.", "In a classical Monte Carlo (UppASD) the cooled state orders at 14 K, against 68 K in mean field. That state isn't the collinear order that was calculated. The Curie–Weiss temperature is −59 K for these classical spins.", "The remaining notes are on the crystal's structure and ground state.", "In its magnetic order, a distortion strains the crystal by up to 0.3% and shifts atoms by up to 0.09 Å, which is averaged out in the structure that is given."]}, "run_times": {"this_property": ["r²SCAN+rVV10 single point, 15 runs (spin-polarised): from 36 s (65 atoms, 3×3×3 k-mesh) to 4.7 min (130 atoms, 18 k-points) on 16 vCPUs (AMD EPYC), summing to 31 min.", "r²SCAN+rVV10 single point, 2 runs (3×3×3 k-mesh, spin-polarised): 78 s (65 atoms) and 4.9 min (130 atoms) on 16 vCPUs (AMD EPYC).", "UppASD, classical Heisenberg Monte Carlo temperature scan with the model's ground state (4 spins and 14 couplings per cell, supercells of some thousands of spins): 25 s on 16 vCPUs (AMD EPYC).", "Together these used 10 vCPU-hours."]}}